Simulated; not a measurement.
{"formula": "Ac4RhIr2", "space_group": "C2/m", "property": "relaxed structure and formation energy", "method": {"name": "r²SCAN", "program": "our DFT code", "known_error": "On alloys and other crystals with few anions or none in our tests, it missed measured formation enthalpies by 0.05 eV per atom and volumes by 1.5% on average."}, "notes": ["A learned potential took the relaxation's first steps, and DFT finished it. No distortion of lower symmetry was looked for, except any that an order of spins or orbitals brings, so the crystal may be unstable against one.", "The values with spin–orbit coupling rest on a further run, with no atom moved. All the others leave it out. In our tests on six compounds, our DFT code and VASP differed by 0.01 eV per atom on average in the coupling's effect on the formation energy.", "The hull is built from a list of measured and predicted phases of these elements, in the same method. Most of those were relaxed by a learned potential and then loosely by DFT, which in a few left the potential's cell as it was.", "In our tests the cohesive energies of 22 transition metals missed by 0.4 eV per atom on average, and a compound carries its elements' errors in proportion.", "The states at the Fermi level are averaged over about 0.1 eV.", "A label such as Ac1 counts that element's sites, in the structure's order.", "The formation energy is relative to fcc Ac, fcc Rh and fcc Ir.", "Our list of phases has no other structure of this formula, so none was compared.", "Actinium has no stable isotope, so this crystal is radioactive."], "values": {"formation_energy_eV_per_atom": -0.691, "energy_above_hull_meV_per_atom": 6, "cohesive_energy_eV_per_atom": 5.52, "band_gap_eV": 0.0, "states_at_fermi_level_per_eV_per_atom": 0.51, "unenhanced_sommerfeld_coefficient_mJ_per_K2_per_mol_of_atoms": 1.21, "density_g_per_cm3": 10.46, "volume_Å3_per_atom": 31.66, "magnetic_order": "none", "formation_energy_with_spin_orbit_eV_per_atom": -0.67, "band_gap_with_spin_orbit_eV": 0.0, "states_at_fermi_level_with_spin_orbit_per_eV_per_atom": 0.52, "dimensions_of_bonding": 3, "is_polar": false, "nearest_neighbours_Å": {"Ac–Ir": 2.9, "Ac–Rh": 3.06}, "neighbours": {"Ac1": "3 Ir (1 at 2.90 and 2 at 3.03 Å), 1 Rh at 3.10 Å and 3 Ac (2 at 3.95 and 1 at 3.99 Å)", "Ac2": "3 Ir (2 at 2.98 and 1 at 3.07 Å), 2 Rh at 3.06 Å and 6 Ac at 3.99 to 4.25 Å", "Rh": "6 Ac (4 at 3.06 and 2 at 3.10 Å) and 2 Ir at 3.12 Å", "Ir": "6 Ac at 2.90 to 3.07 Å and 1 Rh at 3.12 Å"}, "lowest_mixture_of_other_formulas": [{"formula": "Ac7Ir5", "space_group": "C2/m", "share_of_atoms": 0.429, "formation_energy_eV_per_atom": -0.677, "structure_is_from": "Alexandria"}, {"formula": "Ac5Ir3", "space_group": "C2/c", "share_of_atoms": 0.286, "formation_energy_eV_per_atom": -0.68, "structure_is_by_analogy": true}, {"formula": "AcRh", "space_group": "P6_3/mmc", "share_of_atoms": 0.286, "formation_energy_eV_per_atom": -0.747, "structure_is_by_analogy": true}], "energy_above_that_mixture_meV_per_atom": 6}, "structure": {"cell": {"a": 15.002, "b": 4.491, "c": 7.632, "beta": 120.46}, "sites": [["Ac", "4i", 0.1349, 0, 0.7993], ["Ac", "4i", 0.3739, 0, 0.706], ["Rh", "2a", 0, 0, 0], ["Ir", "4i", 0.2409, 0, 0.2399]], "relaxed_in": "r²SCAN", "before_relaxation": {"source": "a calculated one from the Alexandria database", "space_group": "C2/m", "cell": {"a": 14.989, "b": 4.507, "c": 7.653, "beta": 120.33}, "sites": [["Ac", "4i", 0.135, 0, 0.7983], ["Ac", "4i", 0.3748, 0, 0.7042], ["Rh", "2a", 0, 0, 0], ["Ir", "4i", 0.2403, 0, 0.2399]]}}, "notes_on_the_results": {"notes": ["The relaxed crystal is itself among the listed phases, one from Alexandria.", "No lower state came from starting with parallel spins."]}, "run_times": {"relaxation_and_ground_state": ["The learned potential PET-MAD, first guess at the structure, which DFT may not use (7 atoms): 20 s on 4 vCPUs (Intel Xeon).", "Our DFT code, r²SCAN single point, 5 runs (7 atoms): from 20 s (144 k-points, spin-polarised, light settings) to 60 s (45 k-points, spin-polarised) on 4 vCPUs, summing to 3.0 min.", "Our DFT code, r²SCAN relaxation (7 atoms, 200 k-points, 8 steps): 1.9 min on 16 vCPUs (Intel Xeon).", "Our DFT code, r²SCAN single point with band energies (7 atoms, 225 k-points, bands at 277 k-points): 47 s on 16 vCPUs (Intel Xeon).", "Our DFT code, r²SCAN single point with density of states (7 atoms, 108 k-points, 864-point k-mesh for the density of states): 23 s on 16 vCPUs (Intel Xeon).", "Our DFT code, r²SCAN+SOC single point with density of states (7 atoms, 108 k-points, 864-point k-mesh for the density of states): 7.4 min on 16 vCPUs (Intel Xeon).", "Together these used 3.0 vCPU-hours."]}}